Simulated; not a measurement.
{"formula": "ThRh", "space_group": "Cmcm", "property": "plasma frequency and Fermi velocity", "method": {"name": "r²SCAN", "program": "The DFT code and BoltzTraP2 26.3.1", "known_error": "In our tests on 28 metals, its plasma frequencies missed the measured ones by 13% in the median and were mostly too high, most of all in the magnets Fe and FeSn, at 1.7 and 2.6 times the measured."}, "notes": ["BoltzTraP2 interpolated the bands from 342 irreducible k-points. The sums over the Fermi surface are at 300 K, without spin–orbit coupling. The plasma frequency is Drude's, unscreened. All electrons are taken to have one mean free path λ, which isn't calculated. Correlations that make electrons heavier are left out."], "caution": "The crystal's structure or ground state is in some doubt; see the notes after the results.", "values": {"plasma_frequency_eV": 5.42, "rms_fermi_velocity_1e5_m_per_s": 6.57, "resistivity_times_mean_free_path_1e-16_ohm_m2": 11.6, "lowest_plasma_frequency_eV": 4.49, "highest_plasma_frequency_eV": 6.16, "resistivity_times_mean_free_path_along_best_axis_1e-16_ohm_m2": 9.08, "resistivity_times_mean_free_path_along_worst_axis_1e-16_ohm_m2": 16.7}, "structure": {"cell": {"a": 3.89, "b": 11.587, "c": 4.117}, "sites": [["Th", "4c", 0, 0.1353, 0.25], ["Rh", "4c", 0, 0.4013, 0.25]], "relaxed_in": "r²SCAN", "starting_structure": "a calculated one from the Materials Project"}, "ground_state": {"method": "r²SCAN", "program": "dft", "energy_above_hull_meV_per_atom": 0, "magnetic_order": "none"}, "notes_on_the_results": {"notes": ["The plasma frequency is 6.16 eV along c, 5.47 along a and 4.49 along b, with a root mean square of 5.42.", "The resistivity times λ is 9.08 × 10⁻¹⁶ Ω m² along c, 11.3 along a and 16.7 along b, with a harmonic mean of 11.6.", "The remaining notes are on the crystal's structure and ground state.", "Learned potentials relaxed some other structures of this formula and put them higher, and DFT didn't calculate them, so one may still be lower."]}, "run_times": {"this_property": ["r²SCAN single point with band energies, 3 runs (4 atoms, 480 k-points): from 9 s (bands at 320 k-points) to 14 s (bands at 342 k-points) on 4 vCPUs (AMD EPYC), summing to 34 s.", "BoltzTraP2, band interpolation and Boltzmann transport, 2 runs (4 atoms, 4 bands): 9 s (136 irreducible k-points) and 9 s (342 irreducible k-points) on 4 vCPUs (Intel Xeon).", "Together these used 3.5 vCPU-minutes."]}}